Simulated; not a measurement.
{"formula": "Ca2MnTcN4", "space_group": "Pmmn", "property": "refractive index and optical absorption", "method": {"name": "r²SCAN by independent particles, moved to HSE06's gap, without excitons, local fields, phonons or spin–orbit coupling", "program": "dft", "known_error": "We have no test on magnets, and in our tests on 54 other crystals with direct gaps over 1.2 eV, it missed the refractive index measured below the gap by 3% on average."}, "notes": ["The onsets share the error of HSE06's gap. In our tests on 44 magnetic insulators of 3d metals, HSE06 missed the measured gap, mostly an edge of absorption, by 0.7 eV on average, and was usually too wide.", "Coordinates of k are in the reciprocal axes of the conventional cell.", "The remaining notes are on the crystal's structure and ground state.", "r²SCAN can choose the wrong magnetic order, or give one to a crystal that really has none."], "caution": "Some of these results are doubtful; see the notes after them.", "structure": {"origin_choice": 2, "cell": {"a": 5.629, "b": 6.861, "c": 5.809}, "sites": [["Ca", "4e", 0.25, 0.4977, 0.2195], ["Mn", "2a", 0.25, 0.25, 0.7709], ["Tc", "2b", 0.25, 0.75, 0.7764], ["N", "4e", 0.25, -0.0175, 0.6274], ["N", "4f", -0.0047, 0.25, 1.0022]], "relaxed_in": "r²SCAN", "starting_structure": "a calculated one from the Alexandria database"}, "values": {"refractive_index_at_long_wavelengths": 3.29, "electronic_permittivity": 10.8, "refractive_index_at_589_nm": 3.28, "refractive_index_at_589_nm_by_polarisation": {"along a": 2.68, "along b": 3.76, "along c": 3.32}, "birefringence_at_long_wavelengths": 0.288, "birefringence_at_589_nm": 1.075, "abbe_number": null, "onset_of_direct_absorption_at_1_per_μm_eV": 1.21, "onset_above_band_gap_eV": 0.28, "onset_of_direct_absorption_at_10_per_μm_eV": 1.37, "direct_absorption_at_589_nm_per_μm": 17, "efficiency_of_an_ideal_solar_cell_0.5_μm_thick_by_direct_absorption_percent": 23.0}, "ground_state": {"method": "r²SCAN", "program": "dft", "energy_above_hull_meV_per_atom": 29, "magnetic_order": "antiferromagnetic"}, "notes_on_the_results": {"notes": ["Every transition is moved up by 0.79 eV, which makes the least direct gap 1.21 eV, as in HSE06. The band gap in HSE06 is 0.93 eV, and without phonons nothing is absorbed between the two.", "The transition across r²SCAN's least direct gap, at a point near k = (0.5, 0.5, 0.17), is forbidden or nearly so: its Kane energy 2|p|²/m is under 0.01 eV. No transition at that point up to 3.0 eV higher has a mean Kane energy of 1 eV.", "The polarisations' onsets lie close together: their spread, from where one reaches 1 per μm to where all do, is 0.01 eV.", "Up to 8 eV, the mean ε₂, smoothed by 0.1 eV, has peaks of 6.6 at 1.8 eV, 12 at 2.9 eV and 7.9 at 4.3 eV.", "Light of 589 nm lies above the direct gap, so the index there is the real part of a complex one, which we haven't tested and which can change fast with the wavelength. The mean index rises by 0.5371 from 656 to 486 nm, for an Abbe number of 4.2, which doesn't count, since the crystal absorbs at or near those wavelengths.", "Sunlight (AM1.5G) offers 51.9 mA/cm² above the band gap of 0.93 eV, of which a film 500 nm thick on a mirror, with no reflection at its front, absorbs 39.5 by direct transitions. With only the radiative loss of a perfect absorber with that gap, a film's efficiency would be 23.0%. That is as uncertain as the absorption near the edge.", "The shift exceeds the gap that it corrects, so the strength of the absorption near the edge is uncertain. Where that absorption is strong, the index is uncertain too, even at long wavelengths. In a magnet one shift for all transitions is crude, and those within an ion's own shell, which colour many such crystals, are missing.", "HSE06 can hold up moments and open a false gap in a compound of a 4d or 5d metal that is really a metal, as many ruthenates and molybdates are.", "The remaining notes are on the crystal's structure and ground state.", "Calculated moments can open a gap as narrow as this crystal's in one that is really a metal, as r²SCAN's do in TaSe₂, though a real gap may also be wider."]}, "run_times": {"this_property": ["HSE06 single point with band energies, 2 runs (16 atoms, 36 k-points, bands at 13 k-points, spin-polarised): 77 to 99 s each on 16 vCPUs (Intel Xeon).", "PBEsol+U single point, 2 runs (16 atoms, 3×3×3 k-mesh, spin-polarised): 19 to 21 s each on 4 vCPUs (Intel Xeon).", "PBEsol+U search for the lowest filling of the orbitals (16 atoms, 3×3×3 k-mesh, spin-polarised, light settings): 17 s on 4 vCPUs (Intel Xeon).", "r²SCAN single point with independent-particle optics (16 atoms, 200 k-points, 100-point k-mesh for the optics, 159 bands, k·p interpolation between the k-points, spin-polarised): 44 s on 16 vCPUs (AMD EPYC).", "r²SCAN single point with independent-particle optics (16 atoms, 200 k-points, 1 k-point for the optics, 59 empty bands, spin-polarised): 87 s on 16 vCPUs (Intel Xeon).", "Together these used 86 vCPU-minutes."]}}